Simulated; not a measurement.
{"formula": "Cu3As0.875Sb0.125Se4", "space_group": "I-42m", "property": "random alloy", "of": {"alloy": "Cu3As1-xSbxSe4", "x": 0.125}, "method": {"name": "r²SCAN on a special quasirandom cell of 128 atoms, at 0 K and without the entropy of mixing", "program": "The DFT code, and icet 4.0 for the arrangement", "known_error": "We have no test on such alloys, and in our tests on eight alloys of two metals, the mixing energy missed the measured or fitted one by 17 meV per atom on average, and by 48 in Cu–Au."}, "notes": ["In our tests two codes' mixing energies differed by up to 1.3 meV per atom, which here would be 0.10 eV in the interaction parameter.", "Neither end member was found to have moments, and the cell was calculated without spin.", "The cell holds only 2 Sb atoms, so it is a rough stand-in for a random alloy.", "The distances are means over each shared site's 4 nearest atoms."], "values": {"mixing_energy_meV_per_atom": 0.7, "interaction_parameter_eV_per_shared_site": 0.05, "formation_energy_eV_per_atom": -0.198, "density_g_per_cm3": 5.66, "volume_Å3_per_atom": 21.56, "volume_above_vegards_law_percent": 0.0, "mean_nearest_neighbour_distances_Å": {"As–Se": 2.46, "Sb–Se": 2.59}}, "structure": {"cell": {"a": 5.578, "c": 11.085}, "sites": [["Cu", "2a", 0, 0, 0], ["Cu", "4d", 0, 0.5, 0.25], [{"As": 0.875, "Sb": 0.125}, "2b", 0, 0, 0.5], ["Se", "8i", 0.2444, 0.2444, 0.1296]], "relaxed_in": "r²SCAN", "starting_structure": "one between the relaxed Cu3AsSe4 and Cu3SbSe4, both begun in the structure of Cu3AsSe4, which is a calculated one from the Materials Project"}, "ground_state": {"method": "r²SCAN", "program": "dft", "energy_above_hull_meV_per_atom": 1}, "notes_on_the_results": {"notes": ["The mixing energy takes the end members on the cell's own k-points, and would be 0.8 meV per atom with them on their usual meshes. In our tests on small cells of metals, the k-points left errors of up to 4 meV per atom in the mixing energy.", "The structure is the supercell's average, in Cu3AsSe4's symmetry, and the atoms lie up to 0.12 Å from its sites. A learned potential took the relaxation's first steps, and DFT finished it.", "The formation energy is relative to fcc Cu, black As (not its usual form), rhombohedral Sb and trigonal Se."]}, "run_times": {"this_property": ["r²SCAN single point, 5 runs (8 atoms): from 17 s to 47 s (both of those: 200 k-points, spin-polarised, light settings) on 4 vCPUs, summing to 2.1 min.", "r²SCAN relaxation (8 atoms, 245 k-points, 3 steps): 28 s on 4 vCPUs (Intel Xeon Platinum 8488C).", "r²SCAN single point with band energies, 4 runs (8 atoms, 245 k-points): from 11 s (bands at 12 k-points) to 47 s (bands at 392 k-points) on 4 vCPUs, summing to 99 s.", "The learned potential PET-MAD, first guess at the structure, which DFT may not use (8 atoms): 13 s on 4 vCPUs (AMD EPYC).", "r²SCAN single point, 5 runs (8 atoms): from 9 s (200 k-points, light settings) to 22 s (600 k-points) on 4 vCPUs (AMD EPYC), summing to 75 s.", "r²SCAN single point, 3 runs: from 51 s (8 atoms, 960 k-points) to 12 min (128 atoms, 60 k-points) on 16 vCPUs (AMD EPYC), summing to 14 min.", "r²SCAN relaxation (8 atoms, 200 k-points, 3 steps): 15 s on 4 vCPUs (AMD EPYC).", "r²SCAN relaxation (128 atoms, 3×3×3 k-mesh, 4 steps): 13 min on 16 vCPUs (AMD EPYC).", "r²SCAN single point with band energies, 3 runs (8 atoms, 245 k-points): from 11 s (bands at 8 k-points) to 27 s (bands at 114 k-points) on 4 vCPUs (AMD EPYC), summing to 50 s.", "r²SCAN single point with band energies (8 atoms, 245 k-points, bands at 392 k-points): 23 s on 16 vCPUs (AMD EPYC).", "The learned potential PET-MAD, relaxations of the shaken end members, with the choice of their supercell, 2 runs: 78 s (96 atoms) and 79 s (128 atoms) on 4 vCPUs (AMD EPYC).", "HSE06 single point with band energies, 2 runs (8 atoms, bands at 2 k-points): 28 s (75 k-points) and 40 s (5×5×5 k-mesh) on 16 vCPUs (AMD EPYC).", "icet and the learned potential PET-MAD, search for a special quasirandom structure, and its relaxation to start DFT from (128 atoms): 58 s on 4 vCPUs (AMD EPYC).", "Together these used 8.2 vCPU-hours.", "Its runs, timed or not, include those on its pure end members."]}}